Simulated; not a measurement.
{"formula": "V3W3Al2", "space_group": "R32", "property": "magnetic ordering temperature, exchange couplings and magnons", "method": {"name": "r²SCAN linear response, with a classical Monte Carlo", "program": "The DFT code and UppASD 6.0.2"}, "notes": ["The spins are turned slightly, with all the electrons free to relax, and the energy is mapped on E = −Σ J e·e over pairs of unit vectors, so a positive J favours parallel spins.", "The Curie–Weiss temperature is much rougher than an ordering temperature, and can have the wrong sign where couplings compete.", "A coupling's neighbours are the number of such pairs that an atom of its first site has, on average.", "The values leave out spin–orbit coupling."], "caution": "Some of these results are doubtful; see the notes after them.", "structure": {"cell": {"a": 6.92, "c": 8.375}, "sites": [["V", "9d", 0.7402, 0, 0], ["W", "9e", 0.2484, 0, 0.5], ["Al", "6c", 0, 0, 0.2426]], "relaxed_in": "r²SCAN", "starting_structure": "a calculated one from the Open Quantum Materials Database"}, "values": {"curie_temperature_K": 39, "mean_field_temperature_K": 43, "curie_weiss_temperature_K": 43, "model_keeps_the_order": true, "magnon_bandwidth_meV": 125, "spin_wave_stiffness_meV_Å2": 615, "exchange_stiffness_pJ_per_m": 1.8, "mean_spins_with_what_they_induce_μB": {"V": 0.29}, "chief_couplings": [{"pair": "V–V", "distance_Å": 2.93, "neighbours": 2, "J_meV": -0.87}, {"pair": "V–V", "distance_Å": 3.11, "neighbours": 2, "J_meV": -0.29}, {"pair": "V–V", "distance_Å": 4.5, "neighbours": 4, "J_meV": 0.46}, {"pair": "V–V", "distance_Å": 4.58, "neighbours": 4, "J_meV": 0.55}, {"pair": "V–V", "distance_Å": 4.87, "neighbours": 2, "J_meV": 1.85}, {"pair": "V–V", "distance_Å": 4.87, "neighbours": 4, "J_meV": -0.19}, {"pair": "V–V", "distance_Å": 6.87, "neighbours": 4, "J_meV": 0.29}, {"pair": "V–V", "distance_Å": 6.87, "neighbours": 2, "J_meV": 0.07}]}, "ground_state": {"method": "r²SCAN", "program": "dft", "energy_above_hull_meV_per_atom": null, "magnetic_order": "ferromagnetic"}, "notes_on_the_results": {"notes": ["In this calculation it is a metal.", "All of one atom's couplings add up to: V +11.2 meV. The model fades them out between 12 and 24 Å, and each sum is of the faded ones, though the chief couplings are given whole. Couplings that aren't listed change these sums markedly.", "In the model this order is stable against every small turn, so no spiral, canting or other order lies lower.", "Moments this small change their size as they turn, which the model leaves out, so the temperatures may be wrong by a factor of two or more.", "The magnons are from linear spin-wave theory without anisotropy. Their stiffness is the geometric mean of three principal values that run from 450 to 720 meV Å². The higher magnons would be broadened by the electrons' spin flips. The model holds these small moments at a fixed size, so its magnons may be far off.", "The response is on a k-mesh of 686 points, with a smearing of 0.1 eV.", "A metal's distant couplings converge slowly. In our test on 142 metals of up to 16 atoms, by the force theorem, a k-mesh 1.5 times as fine, with the couplings faded out by 36 Å, changed the mean-field temperature by a median 1%. It changed those stiffnesses and magnon speeds that we would give as values by a median 3%, and one in ten by over 14%, and it reversed the order's stability against small turns in 9 of the metals.", "The remaining notes are on the crystal's structure and ground state.", "The energy above the hull isn't given, since it didn't pass our checks.", "DFT often gives a metal weak moments that the real one lacks, so this one's may not be real."]}, "run_times": {"this_property": ["r²SCAN single point (8 atoms, 128 k-points, spin-polarised, light settings): 12 s on 4 vCPUs (AMD EPYC).", "r²SCAN single point with exchange couplings (8 atoms, 686 k-points, spin-polarised): 9.6 min on 8 vCPUs (Intel Xeon).", "UppASD, classical Heisenberg Monte Carlo temperature scan with the model's ground state and spin waves (3 spins and 2,226 couplings per cell, supercells of some thousands of spins): 3.1 min on 4 vCPUs (Intel Xeon).", "Together these used 90 vCPU-minutes."]}}